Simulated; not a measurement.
{"formula": "AcIF2", "space_group": "P-3m1", "property": "relaxed structure and formation energy", "method": {"name": "r²SCAN+rVV10", "program": "our DFT code", "known_error": "On layered crystals in our tests, it missed measured formation enthalpies by 0.08 eV per atom and volumes by 1.9% on average; but in 131 F-rich crystals, r²SCAN+rVV10, mostly without a U, made every volume smaller than the measured one, by 6% on average."}, "notes": ["A learned potential took the relaxation's first steps, and DFT finished it. No distortion of lower symmetry was looked for, except any that an order of spins or orbitals brings, so the crystal may be unstable against one.", "The values with spin–orbit coupling rest on a further run, with no atom moved. All the others leave it out. In our tests on six compounds, our DFT code and VASP differed by 0.01 eV per atom on average in the coupling's effect on the formation energy.", "The hull is built from a list of measured and predicted phases of these elements, in the same method. Most of those were relaxed by a learned potential and then loosely by DFT, which in a few left the potential's cell as it was.", "A label such as F1 counts that element's sites, in the structure's order.", "The formation energy is relative to fcc Ac, solid I₂ and F₂ molecules.", "Our list of phases has no other structure of this formula, so none was compared.", "Actinium has no stable isotope, so this crystal is radioactive.", "The gap of a halide in r²SCAN+rVV10 is typically 25 to 35% too narrow, by our tests.", "With spin–orbit coupling a gap in r²SCAN+rVV10 is usually too narrow, so it needn't be nearer the real one than the gap without."], "values": {"formation_energy_eV_per_atom": -3.731, "energy_above_hull_meV_per_atom": 0, "cohesive_energy_eV_per_atom": 5.5, "band_gap_eV": 4.82, "gap_is_direct": false, "least_direct_gap_eV": 4.86, "density_g_per_cm3": 6.79, "volume_Å3_per_atom": 23.97, "magnetic_order": "none", "formation_energy_with_spin_orbit_eV_per_atom": -3.72, "band_gap_with_spin_orbit_eV": 4.5, "least_direct_gap_with_spin_orbit_eV": 4.51, "dimensions_of_bonding": 2, "is_polar": false, "nearest_neighbours_Å": {"Ac–F": 2.51, "Ac–I": 3.42}, "neighbours": {"Ac": "7 F (1 at 2.51, 3 at 2.52 and 3 at 2.75 Å) and 3 I at 3.42 Å", "I": "3 Ac at 3.42 Å", "F1": "3 Ac at 2.52 Å", "F2": "4 Ac (1 at 2.51 and 3 at 2.75 Å)"}, "lowest_mixture_of_other_formulas": [{"formula": "AcF3", "space_group": "P6_3cm", "share_of_atoms": 0.5, "formation_energy_eV_per_atom": -4.627, "structure_is_by_analogy": true}, {"formula": "AcI2F", "space_group": "R3m", "share_of_atoms": 0.5, "formation_energy_eV_per_atom": -2.799, "structure_is_from": "Alexandria"}], "energy_above_that_mixture_meV_per_atom": -18}, "structure": {"cell": {"a": 4.344, "c": 11.736}, "sites": [["Ac", "2d", "1/3", "2/3", 0.1545], ["I", "2d", "1/3", "2/3", 0.6469], ["F", "2c", 0, 0, 0.1358], ["F", "2d", "1/3", "2/3", 0.941]], "relaxed_in": "r²SCAN+rVV10", "before_relaxation": {"source": "a guess, made by putting other elements into another crystal's structure, and relaxing or resizing it with learned potentials", "space_group": "P-3m1", "cell": {"a": 4.345, "c": 11.988}, "sites": [["Ac", "2d", "1/3", "2/3", 0.1533], ["I", "2d", "1/3", "2/3", 0.6489], ["F", "2c", 0, 0, 0.1422], ["F", "2d", "1/3", "2/3", 0.9401]]}}, "notes_on_the_results": {"notes": ["Through its 3 I and 7 F, Ac shares faces with 6 Ac, and edges with 3 Ac.", "The strongest bonds, judged by their lengths, form layers, and the shortest contact between those is I–I at 4.26 Å.", "The relaxed crystal is itself among the listed phases, one built by analogy with a form of AcH₂I.", "No moments survive from a start with parallel spins.", "The band gap is indirect, from A to M. The least direct gap lies at Γ."]}, "run_times": {"relaxation_and_ground_state": ["The learned potential PET-MAD, first guess at the structure, which DFT may not use (8 atoms): 12 s on 4 vCPUs (AMD EPYC).", "Our DFT code, r²SCAN+rVV10 single point, 2 runs (8 atoms): 22 s (36 k-points) and 35 s (54 k-points, spin-polarised) on 4 vCPUs (Intel Xeon).", "Our DFT code, r²SCAN+rVV10 relaxation (8 atoms, 54 k-points, 11 steps): 3.3 min on 4 vCPUs (Intel Xeon).", "Our DFT code, r²SCAN+rVV10 relaxation (8 atoms, 243 k-points, 2 steps): 10 s on 16 vCPUs (AMD EPYC).", "Our DFT code, r²SCAN+rVV10 single point with band energies, 2 runs (8 atoms, 54 k-points): 34 s (bands at 15 k-points) and 40 s (bands at 59 k-points) on 4 vCPUs (Intel Xeon).", "Our DFT code, r²SCAN+rVV10+SOC single point with band energies (8 atoms, 36 k-points, bands at 9 k-points): 2.9 min on 4 vCPUs (Intel Xeon).", "Our DFT code, r²SCAN+rVV10+SOC single point with band energies (8 atoms, 36 k-points, with a search for the band edges over many further k-points): 66 s on 16 vCPUs (AMD EPYC).", "Together these used 55 vCPU-minutes."]}}